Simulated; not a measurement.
{"material": "Ho on 3C-SiC(001)", "family": "contacts to silicon carbide", "design": {"semiconductor": "3C-SiC", "face": "(001)", "contact": "Ho"}, "name": "Ho on 3C-SiC(001)", "semiconductor": "3C-SiC", "semiconductor_face": "(001)", "contact": "Ho", "contact_structure": "hcp", "contact_space_group": "P6_3/mmc", "spin": "none, so any magnetic order is left out", "terminating_element": null, "segregated_element": null, "method": "Periodic cells of alternating semiconductor and contact, each with two interfaces and its own orientation of the contact, which takes the strain. The learned potential PET-MAD chose each cell's endings and arrangement. Our DFT code then relaxed all but the semiconductor's middle in r²SCAN (PAW, 480 eV). A barrier joins r²SCAN's Fermi level to the bulk's HSE06 band edges through the electrostatic potential in that middle, with spin–orbit coupling in the valence edge. It and the interface energy are means of the cell's two interfaces. The interface energy is against the bulk semiconductor and the strained contact, whose strain energy is the learned potential's, at the chemical potentials given, which are in the middle of any range that is left free, and against the pure element for any added atoms. That with no reservoir has each cell at the potentials that favour it least, of those that the two crystals allow. A relaxation has settled once its forces are under 0.12 eV/Å and the next step promises under 0.03 eV, or once they are under 0.35 eV/Å and two steps have gained under 0.03 eV.", "check_against_measurements": {"summary": "This method failed its comparison with measurements on such contacts. Against 8 published barriers of cleanly laid or reacted contacts on bare 6H-SiC, it was 0.39 eV off (root mean square), and 0.18 eV too high on average. Seven more, on oxygen-covered 3C-SiC, were 0.71 eV too low. Over all 15, the difference between two contacts was 0.51 eV off, which is worse than the 0.41 eV of predicting none, and had the right sign in only 12 of 23 pairs that differ by 0.2 eV or more. Most compounds, and interface energies, are unchecked. The calculated gaps are 0.11 to 0.14 eV under the measured ones in Hara's thesis (Kyoto University). So these values are this method's, and aren't known to be a real contact's.", "properties": {}}, "known_limit": "Where our DFT code holds a lanthanide's 4f shell in the core, it uses pslibrary's PAW files with an added f projector. That projector was set by agreement with VASP, so a repeat in VASP isn't wholly independent.", "notes": ["the 4f electrons of Ho are held in the core, as for a trivalent atom", "every interface is clean and at 0 K; the search lets the outer 3 to 4 Å of each crystal mix, which for a reactive metal can take up most or all of the contact, as that may be only 11 Å thick", "the search is short and can miss the lowest arrangement, and the barriers have no image lowering or band bending", "the k-mesh is shifted to leave out the zone's centre, so states at a band's very edge aren't sampled; a negative barrier means that the Fermi level lies in the band, and its size is rough", "VASP supplied the band edges' small steps from the k-mesh to the true extrema, and the spin–orbit shift", "the learned potential was given Y in place of Ho"], "electron_barrier_eV": 0.35, "hole_barrier_eV": 1.87, "hse06_band_gap_eV": 2.22, "interface_energy_J_per_m2": 0.8, "interface_energy_with_no_reservoir_J_per_m2": 0.96, "values_are": "means over the cells", "cells_without_a_result": 0, "barrier_standard_error_eV": 0.16, "barrier_standard_error_is": "from the 0.27 eV by which such a contact's cells usually scatter", "chemical_potentials_against_the_elements_eV": {"Si": -0.36, "C": -0.36, "Ho": 0.0}, "cells": [{"contact_face": "(0001)", "contact_strains_percent": [2.4, -1.5], "area_angstrom2": 56.9, "formula": "C57Ho25Si60", "electron_barrier_eV": 0.41, "hole_barrier_eV": 1.81, "interface_energy_J_per_m2": 0.83, "rough_electron_barriers_at_the_semiconductors_upper_and_lower_faces_from_the_field_in_its_middle_eV": [0.5, 0.33], "k_mesh": [6, 4, 1], "largest_force_eV_per_angstrom": 0.05, "relaxation_settled": true, "thickest_mixed_layer_angstrom": 0.0, "contact_atoms": 25, "contact_atoms_over_3.6_angstrom_from_the_semiconductors": 15, "structure_from_the_learned_potential": {"lattice_angstrom": [[-6.157, 0.0, 0.0], [-3.079, -9.236, 0.0], [2.053, 1.839, 36.207]], "species": ["Ho", "Ho", "Ho", "Ho", "Ho", "Ho", "Ho", "Ho", "Ho", "Ho", "Si", "Si", "Si", "Si", "Si", "Si", "C", "C", "C", "C", "C", "C", "Si", "Si", "Si", "Si", "Si", "Si", "C", "C", "C", "C", "C", "C", "Si", "Si", "Si", "Si", "Si", "Si", "C", "C", "C", "C", "C", "C", "Si", "Si", "Si", "Si", "Si", "Si", "C", "C", "C", "C", "C", "C", "Si", "Si", "Si", "Si", "Si", "Si", "C", "C", "C", "C", "C", "C", "Si", "Si", "Si", "Si", "Si", "Si", "C", "C", "C", "C", "C", "C", "Si", "Si", "Si", "Si", "Si", "Si", "C", "C", "C", "C", "C", "C", "Si", "Si", "Si", "Si", "Si", "Si", "C", "C", "C", "C", "C", "C", "Si", "Si", "Si", "Si", "Si", "Si", "C", "C", "C", "C", "C", "C", "Si", "Si", "Si", "Si", "Si", "Si", "C", "C", "C", "Ho", "Ho", "Ho", "Ho", "Ho", "Ho", "Ho", "Ho", "Ho", "Ho", "Ho", "Ho", "Ho", "Ho", "Ho"], "cartesian_positions_angstrom": [[-8.249, -6.525, -15.634], [-2.088, -2.68, -15.627], [-5.23, -8.203, -15.597], [-5.226, -1.004, -15.606], [-5.298, -4.602, -15.516], [-3.05, -4.602, -12.997], [-3.088, -8.392, -12.818], [-3.091, -0.813, -12.81], [-6.161, -6.368, -12.217], [-6.16, -2.851, -12.213], [-4.339, -4.613, -10.38], [-1.814, -4.613, -10.374], [-7.963, -7.769, -10.315], [-1.806, -1.457, -10.314], [-4.359, -7.767, -10.314], [-4.355, -1.46, -10.313], [-7.697, -6.167, -9.304], [-4.62, -6.166, -9.305], [-1.54, -3.058, -9.303], [-4.62, -3.06, -9.305], [-1.542, 0.005, -9.172], [-7.7, -9.231, -9.173], [-6.158, -6.154, -8.211], [-6.157, -3.074, -8.211], [-3.079, -3.06, -8.178], [-3.079, -6.167, -8.179], [-6.159, -0.025, -8.116], [-6.16, -9.202, -8.116], [-6.158, -4.615, -7.122], [-3.079, -4.614, -7.106], [-3.08, -1.538, -7.073], [-3.08, -7.69, -7.072], [-6.158, -7.659, -7.07], [-6.159, -1.569, -7.07], [-4.622, -4.615, -6.004], [-7.693, -4.616, -6.004], [-1.54, -1.549, -5.982], [-4.619, -7.683, -5.981], [-4.619, -1.549, -5.982], [-7.697, -7.683, -5.982], [-1.54, -3.085, -4.902], [-1.54, 0.001, -4.904], [-4.618, -3.084, -4.902], [-4.618, 0.001, -4.905], [-7.697, -6.148, -4.902], [-4.618, -6.146, -4.902], [-6.157, -6.157, -3.81], [-6.157, -3.079, -3.81], [-3.079, -6.157, -3.81], [-3.079, -3.079, -3.81], [-3.079, 0.0, -3.81], [0.0, 0.0, -3.81], [-6.157, -4.618, -2.721], [-6.157, -1.539, -2.721], [-3.079, -4.618, -2.721], [-3.079, -1.539, -2.721], [-6.157, -7.696, -2.721], [-3.079, -7.696, -2.721], [-4.618, -7.696, -1.633], [-4.618, -4.618, -1.633], [-7.696, -7.696, -1.633], [-1.539, -4.618, -1.633], [-1.539, -1.539, -1.633], [-4.618, -1.539, -1.633], [-4.618, -6.157, -0.544], [-4.618, -3.079, -0.544], [-7.696, -6.157, -0.544], [-1.539, -3.079, -0.544], [-1.539, 0.0, -0.544], [-4.618, 0.0, -0.544], [-3.079, -9.236, 0.544], [-3.079, -6.157, 0.544], [-6.157, -9.236, 0.544], [-6.157, -6.157, 0.544], [-6.157, -3.079, 0.544], [-3.079, -3.079, 0.544], [-3.079, -7.696, 1.633], [-3.079, -4.618, 1.633], [-6.157, -7.696, 1.633], [-6.157, -4.618, 1.633], [-6.157, -1.539, 1.633], [-3.079, -1.539, 1.633], [-4.618, -1.539, 2.721], [-7.696, -7.696, 2.721], [-1.539, -1.539, 2.721], [-4.618, -7.696, 2.721], [-4.618, -4.618, 2.721], [-1.539, -4.618, 2.721], [-7.696, -9.236, 3.81], [-7.696, -6.157, 3.81], [-4.618, -9.236, 3.81], [-4.618, -6.157, 3.81], [-4.618, -3.079, 3.81], [-1.539, -3.079, 3.81], [-3.08, -3.096, 4.9], [-6.156, -9.238, 4.89], [-6.156, -3.102, 4.908], [-3.078, -9.237, 4.891], [-3.08, -6.143, 4.9], [-6.156, -6.137, 4.908], [-6.151, -7.68, 5.96], [-6.152, -1.56, 5.961], [-3.08, -1.56, 5.962], [-3.08, -7.68, 5.962], [-3.086, -4.62, 6.035], [-6.159, -4.62, 6.068], [-7.69, -7.679, 7.022], [-1.534, -1.562, 7.023], [-4.616, -1.562, 7.04], [-4.616, -7.679, 7.039], [-1.572, -4.62, 7.17], [-4.596, -4.622, 7.177], [-7.682, -9.229, 8.037], [-1.525, -0.012, 8.038], [-1.551, -3.028, 8.218], [-7.707, -6.213, 8.218], [-4.61, -3.04, 8.256], [-4.608, -6.203, 8.258], [-6.134, -9.245, 9.086], [-6.135, 0.001, 9.086], [-6.173, -3.016, 9.326], [-6.171, -6.227, 9.327], [-3.058, -6.625, 9.35], [-3.061, -2.62, 9.351], [-6.184, -1.346, 10.41], [-6.187, -7.898, 10.411], [-6.284, -4.622, 10.475], [-4.056, -4.618, 11.444], [-4.08, -8.396, 11.648], [-4.081, -0.842, 11.648], [-7.136, -6.393, 11.978], [-0.978, -2.844, 11.979], [-3.208, -6.435, 14.716], [-3.203, -2.796, 14.717], [-6.227, -0.877, 14.847], [-6.224, -8.36, 14.836], [-6.23, -4.612, 14.967], [-4.155, -0.95, 17.694], [-4.163, -8.273, 17.702], [-7.253, -6.495, 17.708], [-4.135, -4.602, 17.7], [-1.107, -2.748, 17.75]]}, "structure_relaxed_in_r2scan": {"lattice_angstrom": [[-6.157, 0.0, 0.0], [-3.079, -9.236, 0.0], [2.126, 1.834, 35.857]], "species": ["Ho", "Ho", "Ho", "Ho", "Ho", "Ho", "Ho", "Ho", "Ho", "Ho", "Si", "Si", "Si", "Si", "Si", "Si", "C", "C", "C", "C", "C", "C", "Si", "Si", "Si", "Si", "Si", "Si", "C", "C", "C", "C", "C", "C", "Si", "Si", "Si", "Si", "Si", "Si", "C", "C", "C", "C", "C", "C", "Si", "Si", "Si", "Si", "Si", "Si", "C", "C", "C", "C", "C", "C", "Si", "Si", "Si", "Si", "Si", "Si", "C", "C", "C", "C", "C", "C", "Si", "Si", "Si", "Si", "Si", "Si", "C", "C", "C", "C", "C", "C", "Si", "Si", "Si", "Si", "Si", "Si", "C", "C", "C", "C", "C", "C", "Si", "Si", "Si", "Si", "Si", "Si", "C", "C", "C", "C", "C", "C", "Si", "Si", "Si", "Si", "Si", "Si", "C", "C", "C", "C", "C", "C", "Si", "Si", "Si", "Si", "Si", "Si", "C", "C", "C", "Ho", "Ho", "Ho", "Ho", "Ho", "Ho", "Ho", "Ho", "Ho", "Ho", "Ho", "Ho", "Ho", "Ho", "Ho"], "cartesian_positions_angstrom": [[-8.25, -6.534, -15.588], [-2.077, -2.704, -15.568], [-5.254, -8.2, -15.535], [-5.251, -1.019, -15.557], [-5.318, -4.61, -15.499], [-3.079, -4.612, -12.984], [-3.024, -8.39, -12.805], [-3.026, -0.837, -12.799], [-6.172, -6.365, -12.266], [-6.182, -2.869, -12.258], [-4.403, -4.616, -10.388], [-1.762, -4.618, -10.392], [-7.902, -7.761, -10.342], [-1.748, -1.47, -10.34], [-4.405, -7.762, -10.356], [-4.402, -1.469, -10.356], [-7.698, -6.164, -9.301], [-4.618, -6.167, -9.304], [-1.539, -3.07, -9.302], [-4.619, -3.066, -9.306], [-1.537, 0.004, -9.194], [-7.694, -9.236, -9.196], [-6.157, -6.155, -8.207], [-6.157, -3.078, -8.207], [-3.079, -3.064, -8.181], [-3.08, -6.169, -8.18], [-6.155, -0.027, -8.135], [-6.155, -9.206, -8.135], [-6.157, -4.616, -7.111], [-3.079, -4.616, -7.101], [-3.078, -1.537, -7.078], [-3.078, -7.696, -7.077], [-6.157, -7.668, -7.072], [-6.157, -1.566, -7.072], [-4.622, -4.617, -6.002], [-7.693, -4.618, -6.002], [-1.539, -1.548, -5.986], [-4.618, -7.687, -5.986], [-4.618, -1.547, -5.986], [-7.696, -7.687, -5.986], [-1.54, -3.084, -4.902], [-1.539, 0.0, -4.904], [-4.617, -3.084, -4.902], [-4.618, 0.001, -4.904], [-7.697, -6.151, -4.902], [-4.617, -6.151, -4.902], [-6.157, -6.157, -3.81], [-6.157, -3.079, -3.81], [-3.079, -6.157, -3.81], [-3.079, -3.079, -3.81], [-3.079, 0.0, -3.81], [0.0, 0.0, -3.81], [-6.157, -4.618, -2.721], [-6.157, -1.539, -2.721], [-3.079, -4.618, -2.721], [-3.079, -1.539, -2.721], [-6.157, -7.696, -2.721], [-3.079, -7.696, -2.721], [-4.618, -7.696, -1.633], [-4.618, -4.618, -1.633], [-7.696, -7.696, -1.633], [-1.539, -4.618, -1.633], [-1.539, -1.539, -1.633], [-4.618, -1.539, -1.633], [-4.618, -6.157, -0.544], [-4.618, -3.079, -0.544], [-7.696, -6.157, -0.544], [-1.539, -3.079, -0.544], [-1.539, 0.0, -0.544], [-4.618, 0.0, -0.544], [-3.079, -9.236, 0.544], [-3.079, -6.157, 0.544], [-6.157, -9.236, 0.544], [-6.157, -6.157, 0.544], [-6.157, -3.079, 0.544], [-3.079, -3.079, 0.544], [-3.079, -7.696, 1.633], [-3.079, -4.618, 1.633], [-6.157, -7.696, 1.633], [-6.157, -4.618, 1.633], [-6.157, -1.539, 1.633], [-3.079, -1.539, 1.633], [-4.618, -1.539, 2.721], [-7.696, -7.696, 2.721], [-1.539, -1.539, 2.721], [-4.618, -7.696, 2.721], [-4.618, -4.618, 2.721], [-1.539, -4.618, 2.721], [-7.696, -9.236, 3.81], [-7.696, -6.157, 3.81], [-4.618, -9.236, 3.81], [-4.618, -6.157, 3.81], [-4.618, -3.079, 3.81], [-1.539, -3.079, 3.81], [-3.08, -3.093, 4.904], [-6.157, -9.239, 4.893], [-6.157, -3.096, 4.91], [-3.079, -9.232, 4.893], [-3.08, -6.142, 4.904], [-6.157, -6.138, 4.91], [-6.155, -7.684, 5.961], [-6.155, -1.551, 5.962], [-3.08, -1.558, 5.969], [-3.08, -7.677, 5.969], [-3.083, -4.618, 6.038], [-6.162, -4.618, 6.062], [-7.69, -7.673, 7.036], [-1.533, -1.561, 7.037], [-4.623, -1.555, 7.046], [-4.623, -7.679, 7.046], [-1.567, -4.617, 7.177], [-4.602, -4.617, 7.172], [-7.683, -9.224, 8.052], [-1.526, -0.009, 8.052], [-1.546, -3.026, 8.232], [-7.703, -6.208, 8.232], [-4.619, -3.036, 8.243], [-4.619, -6.199, 8.244], [-6.134, -9.261, 9.108], [-6.134, 0.026, 9.107], [-6.166, -3.018, 9.342], [-6.166, -6.217, 9.344], [-3.071, -6.562, 9.356], [-3.072, -2.672, 9.355], [-6.171, -1.334, 10.431], [-6.171, -7.9, 10.433], [-6.246, -4.617, 10.502], [-4.023, -4.621, 11.536], [-4.053, -8.371, 11.637], [-4.058, -0.863, 11.636], [-7.05, -6.395, 12.011], [-0.9, -2.842, 12.001], [-3.21, -6.478, 14.676], [-3.189, -2.788, 14.67], [-6.228, -0.907, 14.837], [-6.211, -8.362, 14.812], [-6.231, -4.599, 14.915], [-4.103, -0.954, 17.516], [-4.121, -8.288, 17.574], [-7.222, -6.512, 17.536], [-4.093, -4.609, 17.518], [-1.064, -2.768, 17.629]]}}, {"contact_face": "(0001)", "contact_strains_percent": [-1.5, -2.5], "area_angstrom2": 75.8, "formula": "C72Ho42Si80", "electron_barrier_eV": 0.27, "hole_barrier_eV": 1.95, "interface_energy_J_per_m2": 0.79, "rough_electron_barriers_at_the_semiconductors_upper_and_lower_faces_from_the_field_in_its_middle_eV": [0.16, 0.39], "k_mesh": [4, 2, 1], "largest_force_eV_per_angstrom": 0.085, "relaxation_settled": true, "thickest_mixed_layer_angstrom": 0.0, "contact_atoms": 42, "contact_atoms_over_3.6_angstrom_from_the_semiconductors": 28, "structure_from_the_learned_potential": {"lattice_angstrom": [[-6.157, 0.0, 0.0], [-3.079, -12.314, 0.0], [0.601, -0.227, 38.939]], "species": ["Ho", "Ho", "Ho", "Ho", "Ho", "Ho", "Ho", "Ho", "Ho", "Ho", "Ho", "Ho", "Ho", "Ho", "Si", "Si", "Si", "Si", "Si", "Si", "Si", "Si", "C", "C", "C", "C", "C", "C", "C", "C", "Si", "Si", "Si", "Si", "Si", "Si", "Si", "Si", "C", "C", "C", "C", "C", "C", "C", "C", "Si", "Si", "Si", "Si", "Si", "Si", "Si", "Si", "C", "C", "C", "C", "C", "C", "C", "C", "Si", "Si", "Si", "Si", "Si", "Si", "Si", "Si", "C", "C", "C", "C", "C", "C", "C", "C", "Si", "Si", "Si", "Si", "Si", "Si", "Si", "Si", "C", "C", "C", "C", "C", "C", "C", "C", "Si", "Si", "Si", "Si", "Si", "Si", "Si", "Si", "C", "C", "C", "C", "C", "C", "C", "C", "Si", "Si", "Si", "Si", "Si", "Si", "Si", "Si", "C", "C", "C", "C", "C", "C", "C", "C", "Si", "Si", "Si", "Si", "Si", "Si", "Si", "Si", "C", "C", "C", "C", "C", "C", "C", "C", "Si", "Si", "Si", "Si", "Si", "Si", "Si", "Si", "C", "C", "C", "C", "C", "C", "C", "C", "Si", "Si", "Si", "Si", "Si", "Si", "Si", "Si", "Ho", "Ho", "Ho", "Ho", "Ho", "Ho", "Ho", "Ho", "Ho", "Ho", "Ho", "Ho", "Ho", "Ho", "Ho", "Ho", "Ho", "Ho", "Ho", "Ho", "Ho", "Ho", "Ho", "Ho", "Ho", "Ho", "Ho", "Ho"], "cartesian_positions_angstrom": [[-5.242, -9.227, -15.78], [-5.195, -5.624, -15.677], [-2.119, -0.512, -15.678], [-5.24, -2.09, -15.618], [-2.156, -4.045, -15.622], [-8.386, -10.954, -15.515], [-2.228, -7.496, -15.516], [-6.124, -7.473, -12.995], [-6.127, -10.974, -12.997], [-6.191, -3.844, -12.785], [-3.111, -2.292, -12.79], [-6.164, -0.282, -12.185], [-3.084, -5.863, -12.176], [-3.069, -9.229, -12.131], [-7.4, -7.65, -10.374], [-7.401, -10.812, -10.374], [-4.905, -7.652, -10.369], [-4.906, -10.809, -10.37], [-1.818, -1.625, -10.295], [-4.896, -4.522, -10.294], [-1.271, -4.526, -10.287], [-4.355, -1.622, -10.288], [-7.696, -9.231, -9.33], [-4.618, -9.231, -9.324], [-4.62, -6.12, -9.285], [-1.542, -0.026, -9.285], [-1.538, -6.123, -9.284], [-4.616, -0.024, -9.282], [-1.544, -3.072, -9.146], [-4.622, -3.074, -9.145], [-3.077, -9.231, -8.236], [-3.078, -6.147, -8.201], [-6.158, -0.002, -8.2], [-6.157, -9.231, -8.199], [-6.157, -6.127, -8.163], [-3.078, -0.022, -8.162], [-6.161, -3.042, -8.095], [-3.082, -3.107, -8.095], [-3.079, -7.7, -7.128], [-3.079, -10.764, -7.128], [-6.157, -7.693, -7.108], [-6.157, -10.77, -7.108], [-6.158, -4.613, -7.055], [-3.08, -1.537, -7.055], [-3.08, -4.65, -7.054], [-6.159, -1.5, -7.054], [-4.614, -7.699, -6.007], [-7.701, -7.699, -6.008], [-4.614, -10.768, -6.007], [-7.701, -10.768, -6.007], [-1.541, -4.628, -5.972], [-4.618, -4.627, -5.972], [-1.54, -1.526, -5.972], [-4.62, -1.525, -5.972], [-7.698, -9.234, -4.914], [-1.54, -6.169, -4.901], [-1.54, -3.077, -4.898], [-4.616, -9.234, -4.914], [-4.618, -6.168, -4.901], [-4.618, -3.076, -4.898], [-4.618, 0.015, -4.901], [-1.54, 0.014, -4.901], [-6.157, -12.314, -3.81], [-6.157, -9.236, -3.81], [-6.157, -6.157, -3.81], [-3.079, -12.314, -3.81], [-3.079, -9.236, -3.81], [-3.079, -6.157, -3.81], [-3.079, -3.079, -3.81], [-6.157, -3.079, -3.81], [-6.157, -10.775, -2.721], [-6.157, -7.696, -2.721], [-6.157, -4.618, -2.721], [-3.079, -10.775, -2.721], [-3.079, -7.696, -2.721], [-3.079, -4.618, -2.721], [-3.079, -1.539, -2.721], [-6.157, -1.539, -2.721], [-1.539, -1.539, -1.633], [-4.618, -10.775, -1.633], [-4.618, -7.696, -1.633], [-4.618, -1.539, -1.633], [-7.696, -10.775, -1.633], [-7.696, -7.696, -1.633], [-1.539, -4.618, -1.633], [-4.618, -4.618, -1.633], [-1.539, 0.0, -0.544], [-4.618, -9.236, -0.544], [-4.618, -6.157, -0.544], [-4.618, 0.0, -0.544], [-7.696, -9.236, -0.544], [-1.539, -6.157, -0.544], [-1.539, -3.079, -0.544], [-4.618, -3.079, -0.544], [-6.157, -3.079, 0.544], [-3.079, -12.314, 0.544], [-3.079, -9.236, 0.544], [-3.079, -3.079, 0.544], [-6.157, -12.314, 0.544], [-6.157, -9.236, 0.544], [-6.157, -6.157, 0.544], [-3.079, -6.157, 0.544], [-6.157, -1.539, 1.633], [-3.079, -10.775, 1.633], [-3.079, -7.696, 1.633], [-3.079, -1.539, 1.633], [-6.157, -10.775, 1.633], [-6.157, -7.696, 1.633], [-6.157, -4.618, 1.633], [-3.079, -4.618, 1.633], [-4.618, -4.618, 2.721], [-4.618, -1.539, 2.721], [-7.696, -10.775, 2.721], [-1.539, -4.618, 2.721], [-1.539, -1.539, 2.721], [-4.618, -10.775, 2.721], [-4.618, -7.696, 2.721], [-7.696, -7.696, 2.721], [-4.618, -3.079, 3.81], [-7.696, -12.314, 3.81], [-7.696, -9.236, 3.81], [-1.539, -3.079, 3.81], [-4.618, -12.314, 3.81], [-4.618, -9.236, 3.81], [-4.618, -6.157, 3.81], [-1.539, -6.157, 3.81], [-3.087, -6.166, 4.896], [-3.08, -3.073, 4.896], [-6.156, -12.323, 4.896], [-6.148, -6.166, 4.896], [-6.155, -3.074, 4.895], [-3.079, -12.323, 4.896], [-3.087, -9.23, 4.896], [-6.148, -9.231, 4.896], [-6.144, -10.778, 5.974], [-6.144, -4.62, 5.974], [-3.092, -4.62, 5.974], [-3.092, -10.777, 5.974], [-3.078, -1.541, 6.011], [-3.092, -7.698, 6.012], [-6.156, -1.542, 6.01], [-6.144, -7.699, 6.012], [-1.539, -4.627, 7.011], [-7.696, -10.774, 7.012], [-7.696, -7.7, 7.071], [-4.618, -4.612, 7.074], [-4.618, -10.789, 7.073], [-1.538, -1.539, 7.104], [-4.617, -1.547, 7.106], [-4.617, -7.7, 7.139], [-1.539, -3.104, 8.096], [-7.696, -12.296, 8.099], [-7.697, -9.234, 8.13], [-1.541, -6.165, 8.13], [-4.619, -6.128, 8.2], [-4.618, -9.273, 8.2], [-1.539, -0.012, 8.238], [-4.618, -3.074, 8.242], [-6.198, -9.539, 9.214], [-6.199, -5.864, 9.216], [-3.038, -9.535, 9.216], [-3.038, -5.866, 9.218], [-3.002, -3.378, 9.224], [-3.004, -12.023, 9.225], [-6.231, -3.376, 9.227], [-6.23, -12.025, 9.227], [-7.697, -7.704, 11.073], [-4.606, -2.081, 11.249], [-1.525, -1.016, 11.25], [-7.699, -11.093, 11.634], [-1.543, -4.321, 11.637], [-4.616, -5.9, 11.705], [-4.617, -9.504, 11.704], [-5.74, -0.635, 14.413], [-2.66, -2.444, 14.416], [-5.736, -7.698, 14.442], [-5.653, -11.298, 14.476], [-5.655, -4.094, 14.475], [-2.58, -9.402, 14.494], [-2.575, -5.994, 14.491], [-4.66, -9.462, 17.418], [-7.731, -7.701, 17.435], [-4.659, -5.932, 17.406], [-1.576, -0.68, 17.415], [-7.739, -11.217, 17.406], [-1.581, -4.181, 17.408], [-4.653, -2.401, 17.41], [-2.592, -9.456, 20.38], [-5.702, -7.669, 20.369], [-2.605, -5.955, 20.37], [-5.683, -0.63, 20.37], [-5.71, -11.233, 20.363], [-5.688, -4.144, 20.356], [-2.608, -2.446, 20.363]]}, "structure_relaxed_in_r2scan": {"lattice_angstrom": [[-6.157, 0.0, 0.0], [-3.079, -12.314, 0.0], [0.508, -0.221, 38.341]], "species": ["Ho", "Ho", "Ho", "Ho", "Ho", "Ho", "Ho", "Ho", "Ho", "Ho", "Ho", "Ho", "Ho", "Ho", "Si", "Si", "Si", "Si", "Si", "Si", "Si", "Si", "C", "C", "C", "C", "C", "C", "C", "C", "Si", "Si", "Si", "Si", "Si", "Si", "Si", "Si", "C", "C", "C", "C", "C", "C", "C", "C", "Si", "Si", "Si", "Si", "Si", "Si", "Si", "Si", "C", "C", "C", "C", "C", "C", "C", "C", "Si", "Si", "Si", "Si", "Si", "Si", "Si", "Si", "C", "C", "C", "C", "C", "C", "C", "C", "Si", "Si", "Si", "Si", "Si", "Si", "Si", "Si", "C", "C", "C", "C", "C", "C", "C", "C", "Si", "Si", "Si", "Si", "Si", "Si", "Si", "Si", "C", "C", "C", "C", "C", "C", "C", "C", "Si", "Si", "Si", "Si", "Si", "Si", "Si", "Si", "C", "C", "C", "C", "C", "C", "C", "C", "Si", "Si", "Si", "Si", "Si", "Si", "Si", "Si", "C", "C", "C", "C", "C", "C", "C", "C", "Si", "Si", "Si", "Si", "Si", "Si", "Si", "Si", "C", "C", "C", "C", "C", "C", "C", "C", "Si", "Si", "Si", "Si", "Si", "Si", "Si", "Si", "Ho", "Ho", "Ho", "Ho", "Ho", "Ho", "Ho", "Ho", "Ho", "Ho", "Ho", "Ho", "Ho", "Ho", "Ho", "Ho", "Ho", "Ho", "Ho", "Ho", "Ho", "Ho", "Ho", "Ho", "Ho", "Ho", "Ho", "Ho"], "cartesian_positions_angstrom": [[-5.074, -9.215, -15.654], [-5.083, -5.63, -15.56], [-1.992, -0.497, -15.561], [-5.171, -2.09, -15.566], [-2.087, -4.043, -15.563], [-8.281, -10.946, -15.545], [-2.14, -7.497, -15.558], [-6.161, -7.506, -12.977], [-6.155, -10.968, -12.978], [-6.095, -3.876, -12.763], [-3.015, -2.259, -12.781], [-6.166, -0.289, -12.278], [-3.093, -5.856, -12.29], [-3.09, -9.231, -12.226], [-7.456, -7.655, -10.392], [-7.455, -10.812, -10.393], [-4.86, -7.65, -10.392], [-4.859, -10.817, -10.391], [-1.75, -1.615, -10.32], [-4.827, -4.548, -10.318], [-1.313, -4.545, -10.333], [-4.388, -1.617, -10.336], [-7.696, -9.234, -9.322], [-4.62, -9.234, -9.328], [-4.619, -6.137, -9.271], [-1.54, -0.021, -9.276], [-1.53, -6.135, -9.275], [-4.609, -0.024, -9.281], [-1.532, -3.081, -9.169], [-4.611, -3.078, -9.17], [-3.079, -9.235, -8.229], [-3.073, -6.154, -8.196], [-6.152, -0.002, -8.198], [-6.156, -9.235, -8.197], [-6.154, -6.134, -8.159], [-3.076, -0.022, -8.163], [-6.151, -3.049, -8.116], [-3.073, -3.11, -8.116], [-3.078, -7.704, -7.114], [-3.078, -10.766, -7.114], [-6.157, -7.698, -7.098], [-6.157, -10.773, -7.099], [-6.154, -4.613, -7.054], [-3.076, -1.544, -7.058], [-3.077, -4.648, -7.052], [-6.155, -1.509, -7.056], [-4.612, -7.701, -6.005], [-7.701, -7.701, -6.004], [-4.612, -10.772, -6.005], [-7.701, -10.771, -6.004], [-1.538, -4.626, -5.975], [-4.615, -4.627, -5.974], [-1.536, -1.53, -5.977], [-4.616, -1.531, -5.978], [-7.698, -9.236, -4.907], [-1.539, -6.168, -4.898], [-1.539, -3.077, -4.895], [-4.617, -9.236, -4.908], [-4.618, -6.169, -4.898], [-4.618, -3.078, -4.895], [-4.618, 0.01, -4.898], [-1.54, 0.01, -4.898], [-6.157, -12.314, -3.81], [-6.157, -9.236, -3.81], [-6.157, -6.157, -3.81], [-3.079, -12.314, -3.81], [-3.079, -9.236, -3.81], [-3.079, -6.157, -3.81], [-3.079, -3.079, -3.81], [-6.157, -3.079, -3.81], [-6.157, -10.775, -2.721], [-6.157, -7.696, -2.721], [-6.157, -4.618, -2.721], [-3.079, -10.775, -2.721], [-3.079, -7.696, -2.721], [-3.079, -4.618, -2.721], [-3.079, -1.539, -2.721], [-6.157, -1.539, -2.721], [-1.539, -1.539, -1.633], [-4.618, -10.775, -1.633], [-4.618, -7.696, -1.633], [-4.618, -1.539, -1.633], [-7.696, -10.775, -1.633], [-7.696, -7.696, -1.633], [-1.539, -4.618, -1.633], [-4.618, -4.618, -1.633], [-1.539, 0.0, -0.544], [-4.618, -9.236, -0.544], [-4.618, -6.157, -0.544], [-4.618, 0.0, -0.544], [-7.696, -9.236, -0.544], [-1.539, -6.157, -0.544], [-1.539, -3.079, -0.544], [-4.618, -3.079, -0.544], [-6.157, -3.079, 0.544], [-3.079, -12.314, 0.544], [-3.079, -9.236, 0.544], [-3.079, -3.079, 0.544], [-6.157, -12.314, 0.544], [-6.157, -9.236, 0.544], [-6.157, -6.157, 0.544], [-3.079, -6.157, 0.544], [-6.157, -1.539, 1.633], [-3.079, -10.775, 1.633], [-3.079, -7.696, 1.633], [-3.079, -1.539, 1.633], [-6.157, -10.775, 1.633], [-6.157, -7.696, 1.633], [-6.157, -4.618, 1.633], [-3.079, -4.618, 1.633], [-4.618, -4.618, 2.721], [-4.618, -1.539, 2.721], [-7.696, -10.775, 2.721], [-1.539, -4.618, 2.721], [-1.539, -1.539, 2.721], [-4.618, -10.775, 2.721], [-4.618, -7.696, 2.721], [-7.696, -7.696, 2.721], [-4.618, -3.079, 3.81], [-7.696, -12.314, 3.81], [-7.696, -9.236, 3.81], [-1.539, -3.079, 3.81], [-4.618, -12.314, 3.81], [-4.618, -9.236, 3.81], [-4.618, -6.157, 3.81], [-1.539, -6.157, 3.81], [-3.088, -6.166, 4.902], [-3.08, -3.075, 4.894], [-6.156, -12.319, 4.894], [-6.147, -6.164, 4.903], [-6.156, -3.074, 4.894], [-3.08, -12.318, 4.894], [-3.088, -9.226, 4.902], [-6.147, -9.228, 4.903], [-6.142, -10.776, 5.971], [-6.143, -4.616, 5.972], [-3.093, -4.618, 5.97], [-3.094, -10.774, 5.969], [-3.079, -1.54, 5.992], [-3.089, -7.695, 6.02], [-6.158, -1.539, 5.992], [-6.144, -7.695, 6.018], [-1.541, -4.631, 7.013], [-7.698, -10.761, 7.011], [-7.694, -7.696, 7.09], [-4.617, -4.613, 7.086], [-4.617, -10.779, 7.086], [-1.54, -1.535, 7.082], [-4.619, -1.542, 7.081], [-4.618, -7.696, 7.16], [-1.543, -3.103, 8.072], [-7.7, -12.288, 8.07], [-7.697, -9.246, 8.138], [-1.54, -6.147, 8.139], [-4.615, -6.114, 8.222], [-4.615, -9.277, 8.222], [-1.539, -0.016, 8.215], [-4.618, -3.061, 8.213], [-6.204, -9.488, 9.277], [-6.203, -5.904, 9.277], [-3.029, -9.47, 9.286], [-3.029, -5.924, 9.287], [-3.007, -3.278, 9.23], [-3.005, -12.111, 9.229], [-6.232, -3.287, 9.224], [-6.235, -12.104, 9.224], [-7.696, -7.695, 11.24], [-4.621, -2.186, 11.317], [-1.541, -0.896, 11.303], [-7.696, -11.11, 11.544], [-1.535, -4.285, 11.539], [-4.622, -5.97, 11.743], [-4.625, -9.415, 11.737], [-5.722, -0.648, 14.38], [-2.645, -2.442, 14.377], [-5.728, -7.708, 14.43], [-5.664, -11.29, 14.34], [-5.666, -4.106, 14.34], [-2.558, -9.419, 14.414], [-2.546, -5.976, 14.424], [-4.679, -9.467, 17.169], [-7.756, -7.694, 17.242], [-4.685, -5.927, 17.136], [-1.598, -0.666, 17.192], [-7.743, -11.206, 17.147], [-1.595, -4.177, 17.172], [-4.662, -2.403, 17.172], [-2.614, -9.464, 19.974], [-5.7, -7.666, 20.03], [-2.635, -5.944, 19.983], [-5.697, -0.63, 19.964], [-5.72, -11.226, 20.05], [-5.724, -4.144, 19.992], [-2.642, -2.441, 20.014]]}}, {"contact_face": "(0001)", "contact_strains_percent": [3.3, -5.0], "area_angstrom2": 66.3, "formula": "C71Ho36Si70", "electron_barrier_eV": 0.36, "hole_barrier_eV": 1.87, "interface_energy_J_per_m2": 0.77, "rough_electron_barriers_at_the_semiconductors_upper_and_lower_faces_from_the_field_in_its_middle_eV": [0.24, 0.47], "k_mesh": [4, 4, 1], "largest_force_eV_per_angstrom": 0.1, "relaxation_settled": true, "thickest_mixed_layer_angstrom": 0.1, "contact_atoms": 36, "contact_atoms_over_3.6_angstrom_from_the_semiconductors": 23, "structure_from_the_learned_potential": {"lattice_angstrom": [[3.079, 6.157, 0.0], [-9.236, 3.079, 0.0], [-2.485, 2.916, 39.292]], "species": ["Ho", "Ho", "Ho", "Ho", "Ho", "Ho", "Ho", "Ho", "Ho", "Ho", "Ho", "Ho", "C", "C", "C", "C", "C", "C", "C", "Si", "Si", "Si", "Si", "Si", "Si", "Si", "C", "C", "C", "C", "C", "C", "C", "Si", "Si", "Si", "Si", "Si", "Si", "Si", "C", "C", "C", "C", "C", "C", "C", "Si", "Si", "Si", "Si", "Si", "Si", "Si", "C", "C", "C", "C", "C", "C", "C", "Si", "Si", "Si", "Si", "Si", "Si", "Si", "C", "C", "C", "C", "C", "C", "C", "Si", "Si", "Si", "Si", "Si", "Si", "Si", "C", "C", "C", "C", "C", "C", "C", "Si", "Si", "Si", "Si", "Si", "Si", "Si", "C", "C", "C", "C", "C", "C", "C", "Si", "Si", "Si", "Si", "Si", "Si", "Si", "C", "C", "C", "C", "C", "C", "C", "Si", "Si", "Si", "Si", "Si", "Si", "Si", "C", "C", "C", "C", "C", "C", "C", "Si", "Si", "Si", "Si", "Si", "Si", "Si", "C", "C", "C", "C", "C", "C", "C", "Si", "Si", "Si", "Si", "Si", "Si", "Si", "Ho", "Ho", "C", "Ho", "Ho", "Ho", "Ho", "Ho", "Ho", "Ho", "Ho", "Ho", "Ho", "Ho", "Ho", "Ho", "Ho", "Ho", "Ho", "Ho", "Ho", "Ho", "Ho", "Ho", "Ho"], "cartesian_positions_angstrom": [[-6.824, 5.071, -16.163], [-3.194, 5.146, -16.139], [0.336, 5.094, -16.116], [-1.18, 2.017, -16.115], [-5.332, 8.155, -16.103], [-4.771, 2.11, -16.018], [-4.893, 5.907, -12.944], [-1.278, 6.396, -12.927], [-2.376, 3.318, -12.84], [1.079, 3.035, -12.832], [1.973, 6.206, -12.82], [-6.915, 2.848, -12.806], [-6.14, 7.618, -11.572], [-0.02, 4.712, -11.571], [0.001, 1.544, -11.489], [-3.065, 1.624, -11.485], [-6.173, 4.548, -11.486], [-3.096, 7.001, -11.416], [-3.07, 5.321, -11.413], [1.54, 4.624, -10.398], [-1.534, 1.583, -10.38], [-7.703, 4.59, -10.376], [-1.495, 7.658, -10.358], [-4.662, 4.667, -10.358], [-1.449, 4.758, -10.343], [-4.713, 7.561, -10.341], [-4.62, 3.084, -9.323], [-1.532, 3.145, -9.302], [-7.703, 3.022, -9.302], [1.537, 6.172, -9.274], [-7.695, 6.154, -9.273], [-1.497, 6.201, -9.176], [-4.662, 6.121, -9.174], [-3.072, 3.096, -8.196], [-6.165, 3.069, -8.195], [-6.16, 9.223, -8.186], [0.002, 3.099, -8.185], [-3.079, 6.16, -8.147], [0.033, 6.171, -8.137], [-6.191, 6.15, -8.135], [-0.001, 1.543, -7.104], [-6.174, 4.596, -7.08], [-3.062, 1.567, -7.082], [-3.077, 7.707, -7.08], [-3.081, 4.614, -7.081], [0.01, 4.62, -7.07], [-6.168, 7.701, -7.07], [-4.611, 1.549, -5.994], [-4.624, 4.612, -5.993], [-1.531, 1.549, -5.992], [-7.706, 4.612, -5.992], [-1.537, 4.617, -5.99], [-4.62, 7.701, -5.99], [1.539, 4.62, -5.978], [-1.536, 3.082, -4.898], [-1.539, 6.162, -4.905], [-7.697, 6.153, -4.899], [1.539, 6.164, -4.899], [-4.618, 3.08, -4.898], [-4.619, 6.156, -4.905], [-7.7, 3.079, -4.897], [0.0, 0.0, -3.81], [0.0, 3.079, -3.81], [-6.157, 3.079, -3.81], [-6.157, 6.157, -3.81], [0.0, 6.157, -3.81], [-3.079, 3.079, -3.81], [-3.079, 6.157, -3.81], [0.0, 1.539, -2.721], [0.0, 4.618, -2.721], [-6.157, 4.618, -2.721], [-6.157, 7.696, -2.721], [-3.079, 1.539, -2.721], [-3.079, 4.618, -2.721], [-3.079, 7.696, -2.721], [-4.618, 7.696, -1.633], [-7.696, 4.618, -1.633], [-4.618, 1.539, -1.633], [-4.618, 4.618, -1.633], [1.539, 4.618, -1.633], [-1.539, 1.539, -1.633], [-1.539, 4.618, -1.633], [-7.696, 3.079, -0.544], [-7.696, 6.157, -0.544], [-4.618, 3.079, -0.544], [-4.618, 6.157, -0.544], [1.539, 6.157, -0.544], [-1.539, 3.079, -0.544], [-1.539, 6.157, -0.544], [-3.079, 6.157, 0.544], [-6.157, 3.079, 0.544], [0.0, 6.157, 0.544], [-3.079, 3.079, 0.544], [-6.157, 6.157, 0.544], [0.0, 0.0, 0.544], [0.0, 3.079, 0.544], [-3.079, 7.696, 1.633], [-6.157, 4.618, 1.633], [-3.079, 1.539, 1.633], [-3.079, 4.618, 1.633], [-6.157, 7.696, 1.633], [0.0, 1.539, 1.633], [0.0, 4.618, 1.633], [-1.539, 4.618, 2.721], [-4.618, 1.539, 2.721], [1.539, 4.618, 2.721], [-1.539, 1.539, 2.721], [-4.618, 4.618, 2.721], [-4.618, 7.696, 2.721], [-7.696, 4.618, 2.721], [-1.539, 6.157, 3.81], [-4.618, 3.079, 3.81], [1.539, 6.157, 3.81], [-1.539, 3.079, 3.81], [-4.618, 6.157, 3.81], [-7.696, 3.079, 3.81], [1.539, 3.079, 3.81], [0.0, 3.065, 4.899], [0.004, 6.15, 4.892], [-6.158, 6.154, 4.901], [-0.002, 0.002, 4.904], [-3.077, 3.076, 4.885], [-3.079, 6.159, 4.891], [-6.157, 3.086, 4.896], [-3.102, 4.613, 5.97], [-3.048, 1.538, 5.974], [-3.064, 7.708, 5.983], [-0.006, 4.6, 5.985], [-6.16, 7.697, 6.0], [-6.167, 4.62, 6.012], [-0.005, 1.533, 6.026], [-1.571, 4.604, 7.033], [-4.574, 1.542, 7.038], [-4.6, 7.698, 7.06], [1.525, 4.607, 7.075], [-4.62, 4.624, 7.085], [-7.699, 4.614, 7.109], [-1.551, 1.53, 7.114], [-1.53, 6.149, 8.062], [-4.57, 3.075, 8.164], [-4.602, 6.168, 8.162], [-1.588, 3.081, 8.192], [-7.68, 3.078, 8.195], [1.528, 3.066, 8.202], [1.514, 6.142, 8.206], [-3.004, 6.339, 9.184], [-0.091, 5.843, 9.209], [-6.101, 2.82, 9.204], [-6.157, 8.895, 9.234], [-0.042, 3.332, 9.236], [-6.133, 6.455, 9.232], [-3.09, 3.231, 9.326], [-7.666, 4.571, 10.928], [-1.688, 1.225, 11.095], [-3.1, 3.062, 11.178], [-4.38, 5.005, 11.287], [-2.082, 7.791, 11.564], [-0.901, 4.532, 11.688], [-6.23, 7.66, 11.922], [-3.21, 2.895, 13.924], [0.334, 2.698, 14.298], [-7.02, 2.804, 14.303], [1.541, 5.934, 14.495], [-5.429, 5.762, 14.605], [-1.926, 5.982, 14.607], [-5.184, 1.919, 17.293], [-3.673, 4.958, 17.425], [-7.305, 4.914, 17.384], [-1.656, 1.87, 17.255], [-5.708, 8.005, 17.306], [-0.08, 4.906, 17.39], [-6.998, 2.914, 20.28], [-5.495, 5.999, 20.3], [0.146, 2.881, 20.292], [-3.419, 2.899, 20.265], [1.712, 5.977, 20.237], [-1.892, 6.003, 20.272]]}, "structure_relaxed_in_r2scan": {"lattice_angstrom": [[3.079, 6.157, 0.0], [-9.236, 3.079, 0.0], [-2.604, 2.961, 38.855]], "species": ["Ho", "Ho", "Ho", "Ho", "Ho", "Ho", "Ho", "Ho", "Ho", "Ho", "Ho", "Ho", "C", "C", "C", "C", "C", "C", "C", "Si", "Si", "Si", "Si", "Si", "Si", "Si", "C", "C", "C", "C", "C", "C", "C", "Si", "Si", "Si", "Si", "Si", "Si", "Si", "C", "C", "C", "C", "C", "C", "C", "Si", "Si", "Si", "Si", "Si", "Si", "Si", "C", "C", "C", "C", "C", "C", "C", "Si", "Si", "Si", "Si", "Si", "Si", "Si", "C", "C", "C", "C", "C", "C", "C", "Si", "Si", "Si", "Si", "Si", "Si", "Si", "C", "C", "C", "C", "C", "C", "C", "Si", "Si", "Si", "Si", "Si", "Si", "Si", "C", "C", "C", "C", "C", "C", "C", "Si", "Si", "Si", "Si", "Si", "Si", "Si", "C", "C", "C", "C", "C", "C", "C", "Si", "Si", "Si", "Si", "Si", "Si", "Si", "C", "C", "C", "C", "C", "C", "C", "Si", "Si", "Si", "Si", "Si", "Si", "Si", "C", "C", "C", "C", "C", "C", "C", "Si", "Si", "Si", "Si", "Si", "Si", "Si", "Ho", "Ho", "C", "Ho", "Ho", "Ho", "Ho", "Ho", "Ho", "Ho", "Ho", "Ho", "Ho", "Ho", "Ho", "Ho", "Ho", "Ho", "Ho", "Ho", "Ho", "Ho", "Ho", "Ho", "Ho"], "cartesian_positions_angstrom": [[-6.722, 5.019, -16.09], [-3.1, 5.111, -16.09], [0.423, 5.059, -16.067], [-1.05, 1.97, -16.035], [-5.247, 8.096, -16.06], [-4.648, 2.055, -15.949], [-4.912, 5.959, -12.902], [-1.268, 6.386, -12.898], [-2.418, 3.329, -12.797], [1.064, 3.042, -12.804], [1.99, 6.223, -12.8], [-6.874, 2.859, -12.797], [-6.144, 7.616, -11.561], [-0.022, 4.701, -11.563], [-0.007, 1.534, -11.472], [-3.073, 1.596, -11.478], [-6.18, 4.557, -11.48], [-3.104, 7.001, -11.406], [-3.07, 5.33, -11.417], [1.537, 4.624, -10.393], [-1.541, 1.578, -10.37], [-7.708, 4.586, -10.369], [-1.5, 7.658, -10.352], [-4.674, 4.663, -10.355], [-1.456, 4.751, -10.341], [-4.71, 7.57, -10.337], [-4.623, 3.082, -9.317], [-1.54, 3.139, -9.298], [-7.705, 3.024, -9.295], [1.53, 6.168, -9.27], [-7.695, 6.154, -9.272], [-1.505, 6.194, -9.174], [-4.662, 6.124, -9.174], [-3.076, 3.094, -8.196], [-6.168, 3.069, -8.195], [-6.167, 9.222, -8.186], [0.002, 3.097, -8.188], [-3.083, 6.158, -8.146], [0.025, 6.168, -8.135], [-6.19, 6.149, -8.135], [-0.003, 1.542, -7.101], [-6.176, 4.597, -7.078], [-3.066, 1.564, -7.08], [-3.078, 7.706, -7.079], [-3.084, 4.612, -7.078], [0.007, 4.617, -7.068], [-6.17, 7.7, -7.068], [-4.614, 1.547, -5.993], [-4.626, 4.612, -5.992], [-1.534, 1.548, -5.992], [-7.706, 4.611, -5.991], [-1.539, 4.615, -5.99], [-4.622, 7.701, -5.99], [1.537, 4.619, -5.978], [-1.536, 3.081, -4.896], [-1.539, 6.16, -4.904], [-7.697, 6.152, -4.898], [1.538, 6.163, -4.898], [-4.619, 3.079, -4.897], [-4.619, 6.156, -4.904], [-7.701, 3.078, -4.896], [0.0, 0.0, -3.81], [0.0, 3.079, -3.81], [-6.157, 3.079, -3.81], [-6.157, 6.157, -3.81], [0.0, 6.157, -3.81], [-3.079, 3.079, -3.81], [-3.079, 6.157, -3.81], [0.0, 1.539, -2.721], [0.0, 4.618, -2.721], [-6.157, 4.618, -2.721], [-6.157, 7.696, -2.721], [-3.079, 1.539, -2.721], [-3.079, 4.618, -2.721], [-3.079, 7.696, -2.721], [-4.618, 7.696, -1.633], [-7.696, 4.618, -1.633], [-4.618, 1.539, -1.633], [-4.618, 4.618, -1.633], [1.539, 4.618, -1.633], [-1.539, 1.539, -1.633], [-1.539, 4.618, -1.633], [-7.696, 3.079, -0.544], [-7.696, 6.157, -0.544], [-4.618, 3.079, -0.544], [-4.618, 6.157, -0.544], [1.539, 6.157, -0.544], [-1.539, 3.079, -0.544], [-1.539, 6.157, -0.544], [-3.079, 6.157, 0.544], [-6.157, 3.079, 0.544], [0.0, 6.157, 0.544], [-3.079, 3.079, 0.544], [-6.157, 6.157, 0.544], [0.0, 0.0, 0.544], [0.0, 3.079, 0.544], [-3.079, 7.696, 1.633], [-6.157, 4.618, 1.633], [-3.079, 1.539, 1.633], [-3.079, 4.618, 1.633], [-6.157, 7.696, 1.633], [0.0, 1.539, 1.633], [0.0, 4.618, 1.633], [-1.539, 4.618, 2.721], [-4.618, 1.539, 2.721], [1.539, 4.618, 2.721], [-1.539, 1.539, 2.721], [-4.618, 4.618, 2.721], [-4.618, 7.696, 2.721], [-7.696, 4.618, 2.721], [-1.539, 6.157, 3.81], [-4.618, 3.079, 3.81], [1.539, 6.157, 3.81], [-1.539, 3.079, 3.81], [-4.618, 6.157, 3.81], [-7.696, 3.079, 3.81], [1.539, 3.079, 3.81], [-0.001, 3.066, 4.906], [0.004, 6.152, 4.9], [-6.16, 6.155, 4.903], [-0.004, 0.006, 4.908], [-3.077, 3.074, 4.894], [-3.077, 6.16, 4.896], [-6.156, 3.083, 4.898], [-3.095, 4.614, 5.973], [-3.054, 1.535, 5.987], [-3.057, 7.707, 5.987], [-0.001, 4.603, 5.989], [-6.157, 7.701, 5.996], [-6.173, 4.616, 6.002], [-0.009, 1.537, 6.029], [-1.561, 4.605, 7.047], [-4.574, 1.544, 7.069], [-4.598, 7.698, 7.058], [1.534, 4.607, 7.085], [-4.63, 4.626, 7.074], [-7.702, 4.614, 7.118], [-1.554, 1.53, 7.135], [-1.526, 6.145, 8.095], [-4.582, 3.088, 8.172], [-4.606, 6.172, 8.131], [-1.584, 3.089, 8.208], [-7.68, 3.069, 8.202], [1.541, 3.07, 8.207], [1.53, 6.131, 8.219], [-3.033, 6.183, 9.212], [-0.072, 5.84, 9.254], [-6.11, 2.895, 9.238], [-6.14, 8.898, 9.288], [-0.027, 3.305, 9.279], [-6.112, 6.387, 9.275], [-3.1, 3.381, 9.34], [-7.646, 4.546, 11.084], [-1.677, 1.258, 11.129], [-3.115, 3.052, 11.167], [-4.342, 5.039, 11.473], [-2.082, 7.814, 11.523], [-0.849, 4.552, 11.719], [-6.273, 7.658, 12.001], [-3.17, 2.915, 13.849], [0.375, 2.724, 14.323], [-7.034, 2.803, 14.26], [1.487, 6.042, 14.449], [-5.412, 5.698, 14.606], [-1.959, 6.006, 14.597], [-5.192, 1.953, 17.177], [-3.688, 4.987, 17.34], [-7.326, 4.936, 17.27], [-1.666, 1.905, 17.116], [-5.708, 8.014, 17.076], [-0.085, 4.925, 17.285], [-6.994, 2.93, 20.015], [-5.48, 6.028, 20.042], [0.147, 2.884, 20.071], [-3.402, 2.919, 20.011], [1.74, 5.982, 19.955], [-1.857, 6.029, 20.025]]}}], "notes_on_the_results": {"notes": ["the search could add or remove atoms at the chemical potentials given, as if from a reservoir, and the interface energy includes what that gained; had the two crystals been their only source, with pure elements left over, the same cells would give 0.96 J/m², or less if those elements reacted in turn"]}, "run_times": ["structure search with the learned potential PET-MAD, 3 runs (142 to 194 atoms): 646 to 956 s each on 16 vCPUs (AMD EPYC).", "r²SCAN relaxation in our DFT code, 3 runs (142 to 194 atoms): 107 to 299 s each on 16 vCPUs (AMD EPYC).", "r²SCAN single point in our DFT code (142 atoms): 458 s on 16 vCPUs (AMD EPYC).", "r²SCAN single point in our DFT code, 2 runs (177 to 194 atoms): 100 to 200 s each on 16 vCPUs (AMD EPYC)."]}